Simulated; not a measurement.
{"formula": "Rb3Fe2Se4", "space_group": "Pnma", "property": "Bader charges", "method": {"name": "r²SCAN+rVV10, with Bader's analysis of the density", "program": "our DFT code", "known_error": "In our tests on over 100 crystals, our DFT code's and VASP's mean charges of an element differed by 0.01 e in the median, and by about 0.3 e at most, in perchlorates, where our DFT code's match a calculation with all the electrons."}, "notes": ["Sites are numbered by element in the order of the structure's list, and are given only where an element's atoms differ by 0.05 e or more.", "A Bader charge is not an oxidation state: in a salt it's usually smaller, and in an alloy it also counts how the atoms share the space.", "Our own script averages the atoms' charges, and gives any maximum of the density on a bond between two like atoms of a non-metal or metalloid to those atoms.", "The remaining notes are on the crystal's structure and ground state.", "Without a U, the gap in r²SCAN+rVV10 of a compound with moments on an open d shell can be several times too narrow.", "r²SCAN+rVV10 can choose the wrong magnetic order, or give one to a crystal that really has none."], "values": {"mean_charges_e": {"Rb": 0.8, "Fe": 0.96, "Se": -1.08}, "charges_of_unlike_sites_e": {"Se1": -1.11, "Se2": -1.02, "Se3": -1.09}, "mean_basin_volumes_Å3": {"Rb": 28.2, "Fe": 13.4, "Se": 39.2}}, "structure": {"cell": {"a": 7.687, "b": 11.221, "c": 12.447}, "sites": [["Rb", "4c", 0.0855, 0.25, 0.2326], ["Rb", "8d", 0.072, 0.0678, 0.8654], ["Fe", "8d", 0.0468, 0.1299, 0.5284], ["Se", "4c", 0.2948, 0.25, 0.4672], ["Se", "4c", 0.4109, 0.25, 0.8347], ["Se", "8d", 0.1503, 0.5561, 0.6074]], "relaxed_in": "r²SCAN+rVV10", "starting_structure": "a measured one from the Crystallography Open Database"}, "ground_state": {"method": "r²SCAN+rVV10", "program": "our DFT code", "energy_above_hull_meV_per_atom": 0, "magnetic_order": "antiferromagnetic"}, "run_times": {"this_property": ["Our DFT code, r²SCAN+rVV10 single point with Bader charges (36 atoms, 54 k-points, spin-polarised): 5.2 min on 16 vCPUs (AMD EPYC)."]}}